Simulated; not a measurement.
{"formula": "ScMg4Ag", "space_group": "P4/mmm", "property": "electric field gradients and quadrupole couplings", "method": {"name": "r²SCAN", "program": "dft", "known_error": "In our tests on 74 crystals, none a known magnet or with a U, 83 quadrupole couplings lay typically 10% from the measured ones, but small ones can be far off, and in four salts with nearly degenerate d orbitals Fe's Mössbauer splittings were mostly 1.6 to 3 times too large."}, "notes": ["The gradients are for atoms at rest. Vzz is the tensor's principal value of largest size. A coupling is the size of eQVzz/h, for the isotope's tabulated quadrupole moment Q (Stone, IAEA, INDC(NDS)-0833, 2021). A site's number counts its element's sites in the structure's order.", "The gradients are those of the magnetic state, whose order, uneven filling of the orbitals or slight distortion can give a site a gradient or an asymmetry that the structure's symmetry forbids. Where it makes a site's atoms differ, the largest is given. An NQR line leaves out the hyperfine field of that order, which would split it."], "caution": "Some of these results are doubtful; see the notes after them.", "structure": {"cell": {"a": 3.331, "c": 11.492}, "sites": [["Sc", "1a", 0, 0, 0], ["Mg", "2g", 0, 0, 0.3603], ["Mg", "2h", 0.5, 0.5, 0.1849], ["Ag", "1d", 0.5, 0.5, 0.5]], "relaxed_in": "r²SCAN", "starting_structure": "a calculated one from the Alexandria database"}, "values": {"sites": {"Sc": {"Vzz_1e21_V_per_m2": 1.51, "asymmetry": 0.0, "Vzz_axis": "along c", "isotope": "45Sc", "quadrupole_coupling_size_MHz": 8.05, "highest_NQR_line_MHz": 1.72}, "Mg1": {"Vzz_1e21_V_per_m2": 0.19, "asymmetry": 0.0, "isotope": "25Mg", "quadrupole_coupling_size_MHz": 0.909, "highest_NQR_line_MHz": 0.273}, "Mg2": {"Vzz_1e21_V_per_m2": -0.01}, "Ag": {"Vzz_1e21_V_per_m2": -0.7, "asymmetry": 0.0}}}, "ground_state": {"method": "r²SCAN", "program": "dft", "energy_above_hull_meV_per_atom": 20, "magnetic_order": "antiferromagnetic", "kind_of_order_is_decided_in_this_method": false}, "notes_on_the_results": {"notes": ["At Mg1, Mg2 and Ag, a coarser mesh of k-points may change the gradient by up to a quarter, or by 0.04 × 10²¹ V/m² where it is small.", "At Mg2 the asymmetry comes out as 0.00, and 25Mg's coupling and highest NQR line as 0.063 and 0.019 MHz. Only Vzz is given as a value, and it shows only that the gradient is near zero, since in a metal so small a one may be mostly the k-mesh's noise.", "The remaining notes are on the crystal's structure and ground state.", "The crystal lies 20 meV per atom above another structure of this formula, one built by analogy in space group Cmmm.", "The magnetic order is undecided, since the lowest states are too close to rank with confidence. DFT often gives a metal weak moments that the real one lacks, so this one's may not be real."]}, "run_times": {"this_property": ["r²SCAN single point with electric field gradients, 2 runs (12 atoms, spin-polarised): 22 s (484 k-points) and 36 s (784 k-points) on 16 vCPUs (AMD EPYC)."]}}